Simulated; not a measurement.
{"formula": "V4O3F5", "space_group": "Cm", "property": "magnetocrystalline anisotropy and orbital moments", "method": {"name": "r²SCAN with spin–orbit coupling, in the projected form, by second variation, without the spins' canting", "program": "dft", "known_error": "Our tests hardly cover such a crystal, and so don't give its error. r²SCAN has no unique form for spins that can tilt. On 60 random magnets with small cells, in the DFT code but with older PAW data and coarser k-meshes, the spin–orbit part in its multicollinear form, which we trust less, differed from the projected form's by a median of 21%, and had the other sign for 6."}, "notes": ["An element's sites are numbered as they come in the structure.", "The remaining notes are on the crystal's structure and ground state.", "In our tests on five chlorides and bromides, the gap in r²SCAN with a U was up to 1.5 eV too narrow. We have tested no fluoride, whose gap may be several eV too narrow.", "r²SCAN+U can choose the wrong magnetic order, or give one to a crystal that really has none.", "With a U, an order of the d orbitals can distort a crystal far more than it really does."], "caution": "Some of these results are doubtful; see the notes after them.", "structure": {"cell": {"a": 8.885, "b": 6.852, "c": 6.122, "beta": 133.39}, "sites": [["V", "2a", 0, 0, 0], ["V", "2a", 0.0099, 0, 0.5414], ["V", "2a", 0.4678, 0, 0.7304], ["V", "2a", 0.5029, 0, 0.2631], ["O", "2a", 0.1753, 0, 0.4373], ["O", "2a", 0.209, 0, 0.9659], ["O", "2a", 0.7957, 0, 0.5465], ["F", "2a", 0.7871, 0, 0.0548], ["F", "4b", 0.4919, 0.197, 0.0008], ["F", "4b", 0.498, 0.1965, 0.5123]], "relaxed_in": "r²SCAN+U (U = 1 eV on V)", "starting_structure": "a calculated one from the Alexandria database"}, "values": {"anisotropy_constant_MJ_per_m3": 0.18, "anisotropy_energy_meV_per_magnetic_atom": 0.037, "easy_axis": "[0.88 0 1]", "hard_axis": "b", "direction_is_clear_of_the_known_error": false, "spin_magnetisation_T": 0.77, "orbital_moments_μB": {"spins along [0.88 0 1]": {"V4": -0.037, "V3": -0.038, "V2": -0.033, "V1": -0.032, "O1": 0.003}, "spins along [−0.14 0 1]": {"V4": -0.026, "V3": -0.027, "V2": -0.033, "V1": -0.03, "O1": 0.002}}}, "ground_state": {"method": "r²SCAN+U", "program": "dft", "energy_above_hull_meV_per_atom": 39, "magnetic_order": "ferromagnetic"}, "notes_on_the_results": {"notes": ["These values may be far off, even in sign, since it is an insulator whose V has 2 of one spin's d orbitals, and none of the other's, over 80% full.", "Spin–orbit coupling is added to the collinear state by second variation. In r²SCAN the spin moments within atomic spheres are V4 1.67, V3 1.80, V2 1.55, V1 1.80, O3 −0.08, O2 −0.07, O1 −0.12 μB. This calculation leaves out the U, so its moments and gap differ from the ground state's. Without spin–orbit coupling, and on a rough k-mesh, the gap is about 0.3 eV.", "The easiest direction comes out as [0.88 0 1]. Spins along [−0.14 0 1] cost 0.0375 meV per magnetic atom more, and along b, the hardest, 0.1125. The barrier between the first two is K = 0.177 MJ/m³, to within about 0.002 from the k-points and their smearing. K is less than semilocal functionals usually miss by in an insulator, so which direction is easier isn't settled.", "In meV per magnetic atom, the energy along [−0.14 0 1] less that along [0.88 0 1] is made of +0.048 from spin–orbit coupling in second variation and −0.011 from the dipolar fields between the atoms (without a sample's shape). Half the change in each element's spin–orbit energy is V +0.043, O +0.006, F +0.000. That splits what two elements cause together equally between them, and would add up to the first part if second order were exact.", "Orbital moments are means over a site's atoms, projected on orthogonalised (Löwdin) atomic orbitals, in second variation, and positive where parallel to the atom's spin.", "The anisotropy field 2|K|/M would be 0.58 T and the hardness 0.61, but no field, magnetic hardness or energy product is given as a value, since K's sign isn't settled.", "The dipolar part is summed over the spin density of the run without spin–orbit coupling. It leaves out each atom's field on itself, taking an atom to be all the points that lie nearest to it. With touching spheres as the atoms, it would be −0.009 meV per magnetic atom, in place of −0.011.", "In its projected form, r²SCAN sees the spin density only along the direction that is being tested, so a tilt of the spins away from that direction has no exchange field. Symmetry lets the spins cant when they lie along some of these directions. The projected form leaves out the energy of that canting, which can exceed the whole anisotropy, and reverse its sign. Second variation in the multicollinear form, which includes canting but can also give an ion a false anisotropy, above all one of spin ½, would make the whole energy along [−0.14 0 1] less that along [0.88 0 1] +0.0060 meV per magnetic atom, in place of +0.0375.", "The finest k-mesh has 864 points, with a smearing of 0.05 eV. The directions are compared by their free energies at that smearing. The PAW data and the cutoff, of 627 eV, are the defaults of the DFT code.", "The anisotropy is for 0 K, and includes the dipolar energy. We haven't tested the orbital moments against measurements. The anisotropy belongs to the distorted crystal, and can be quite different in space group Imm2, with which the relaxation began.", "The remaining notes are on the crystal's structure and ground state.", "The crystal's relaxation began in space group Imm2 with 12 atoms in the primitive cell, and didn't keep that symmetry."]}, "run_times": {"this_property": ["r²SCAN single point (12 atoms, 108 k-points, spin-polarised): 32 s on 4 vCPUs (Intel Xeon).", "NumPy and SciPy, dipolar sum over the spin density: 8 s on 4 vCPUs (Intel Xeon).", "r²SCAN single point with force-theorem magnetic anisotropy, continued from the converged state, 2 runs (12 atoms, 108 k-points, 864-point k-mesh for the non-self-consistent bands, spin-polarised): 4.1 to 4.3 min each on 4 vCPUs (Intel Xeon).", "Together these used 36 vCPU-minutes."]}}